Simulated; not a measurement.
{"formula": "Cs2Cu2CrS4", "space_group": "P4_2/mcm", "property": "relaxed structure and formation energy", "method": {"name": "r²SCAN", "program": "dft", "known_error": "On compounds other than oxides and halides in our tests, it missed measured formation enthalpies by 0.06 eV per atom and volumes by 1.6% on average. Its competing phases and elements may have used any of our builds. Put on one zero, their energies agreed within 0.13 meV per atom in nine of ten, but about one magnetic run in fifty ended in another state."}, "notes": ["A learned potential took the relaxation's first steps, and DFT finished it. No distortion of lower symmetry was looked for, except any that an order of spins or orbitals brings, so the crystal may be unstable against one.", "The hull is built from a list of measured and predicted phases of these elements, in the same method. Most of those were relaxed by a learned potential and then loosely by DFT, which in a few left the potential's cell as it was.", "In our tests the cohesive energies of 22 transition metals missed by 0.4 eV per atom on average, and a compound carries its elements' errors in proportion.", "The formation energy is relative to bcc Cs, fcc Cu, antiferromagnetic bcc Cr and orthorhombic S₈.", "Our list of phases has no other structure of this formula, so none was compared.", "r²SCAN can choose the wrong magnetic order, or give one to a crystal that really has none."], "caution": "Some of these results are doubtful; see the notes after them.", "structure": {"cell": {"a": 5.69, "c": 13.614}, "sites": [["Cs", "4i", 0.2623, 0.2623, 0], ["Cu", "4e", 0, 0.5, 0.25], ["Cr", "2b", 0, 0, 0.25], ["S", "8o", 0.2309, 0.2309, 0.3376]], "relaxed_in": "r²SCAN", "before_relaxation": {"source": "a guess, made by putting other elements into another crystal's structure, and relaxing or resizing it with learned potentials", "space_group": "P4_2/mcm", "cell": {"a": 5.675, "c": 13.814}, "sites": [["Cs", "4i", 0.2604, 0.2604, 0], ["Cu", "4e", 0, 0.5, 0.25], ["Cr", "2b", 0, 0, 0.25], ["S", "8o", 0.2319, 0.2319, 0.3376]]}}, "values": {"formation_energy_eV_per_atom": -0.955, "energy_above_hull_meV_per_atom": 0, "cohesive_energy_eV_per_atom": 3.67, "band_gap_eV": 0.41, "gap_is_direct": false, "least_direct_gap_eV": 0.8, "density_g_per_cm3": 4.32, "volume_Å3_per_atom": 24.49, "magnetic_order": "ferromagnetic", "kind_of_order_is_decided_in_this_method": false, "net_moment_μB_per_formula_unit": 2.0, "dimensions_of_bonding": 3, "is_polar": false, "nearest_neighbours_Å": {"Cr–S": 2.21, "Cu–S": 2.34, "Cs–S": 3.58}, "neighbours": {"Cs": "8 S (4 at 3.58 and 4 at 3.64 Å) [CsS₈ cube]", "Cu": "4 S at 2.34 Å and 2 Cr at 2.84 Å [CuS₄ tetrahedron, angles 98 to 119°]", "Cr": "4 S at 2.21 Å and 4 Cu at 2.84 Å [CrS₄ tetrahedron, angles 107 to 115°]", "S": "1 Cr at 2.21 Å, 2 Cu at 2.34 Å and 4 Cs (2 at 3.58 and 2 at 3.64 Å)"}, "shortest_distances_of_other_pairs_Å": {"Cs–Cs": 3.83, "Cs–Cu": 3.95}, "lowest_mixture_of_other_formulas": [{"formula": "CsCu2S2", "space_group": "I4/mmm", "share_of_atoms": 0.278, "formation_energy_eV_per_atom": -0.705, "structure_is_by_analogy": true}, {"formula": "CsCr3S5", "space_group": "C2/m", "share_of_atoms": 0.25, "formation_energy_eV_per_atom": -1.176, "structure_is_by_analogy": true}, {"formula": "CsCuS", "space_group": "Cmcm", "share_of_atoms": 0.25, "formation_energy_eV_per_atom": -0.907, "structure_is_from": "Alexandria"}, {"formula": "Cs2CuCrS4", "space_group": "Fddd", "share_of_atoms": 0.222, "formation_energy_eV_per_atom": -1.022, "structure_is_by_analogy": true}], "energy_above_that_mixture_meV_per_atom": -11}, "notes_on_the_results": {"notes": ["Through its 4 S, Cu shares edges with 2 Cr, and corners with 4 Cu (Cu–S–Cu 118°). Through its 4 S, Cr shares edges with 4 Cu. That count leaves out Cs.", "The relaxed crystal is itself among the listed phases, one built by analogy with a form of Cs₂Cu₂TiS₄.", "The magnetic order is undecided, since the lowest states are too close to rank with confidence.", "The gap depends on the order: in r²SCAN and on the same k-points, another state, with opposed spins and no net moment, has a gap that is 0.15 eV wider.", "The band gap is indirect, from M to Γ. Both edges of the gap belong to the majority spin. The least direct gap within one spin lies at M.", "Without a U, the gap in r²SCAN of a compound with moments on an open d shell can be several times too narrow."]}, "run_times": {"relaxation_and_ground_state": ["The learned potential PET-OMat, first guess at the structure, which DFT may not use (18 atoms): 12 s on 4 vCPUs (AMD EPYC).", "r²SCAN single point, 5 runs (18 atoms): from 13 s (75 k-points, light settings) to 35 s (75 k-points, spin-polarised, light settings) on 4 vCPUs (Intel Xeon), summing to 2.1 min.", "r²SCAN single point, 11 runs (spin-polarised): from 12 s (18 atoms, 100 k-points) to 36 s (36 atoms, 32 k-points, light settings) on 16 vCPUs, summing to 4.6 min.", "r²SCAN relaxation (18 atoms, 75 k-points, spin-polarised, 5 steps): 25 s on 16 vCPUs (Intel Xeon).", "r²SCAN single point with band energies, 2 runs (18 atoms, 100 k-points, spin-polarised): 15 s (bands at 14 k-points) and 45 s (bands at 41 k-points) on 16 vCPUs (Intel Xeon).", "Together these used 1.7 vCPU-hours."]}}